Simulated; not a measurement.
{"formula": "K3P6N11", "space_group": "P4_132", "property": "point defect", "of": {"defect": "interstitial Li"}, "method": {"name": "HSE06 supercell at one k-point, with the atoms held where r²SCAN left them after a search in PBEsol, and corrected for its size", "program": "VASP 6.6.1, with our DFT code for the band gap and the permittivities, and pydefect 0.10.1 for the correction"}, "notes": ["Charges from +1 to −1 were calculated, in a supercell of 80 atoms whose images lie 10.4 Å apart. There, at one mean-value k-point, away from Γ, VASP relaxed eight defect structures with PBEsol, and then, with r²SCAN, the best at each charge that the defect held. A relaxation stops, often at its first step in the second functional, once it is predicted to gain under 4 meV more in the first or 8 meV in the second, and that gain is counted. One that runs out of steps may have up to 50 meV left. The size correction (after Kumagai and Oba) uses a static permittivity of 8.5.", "Only its likeliest places were calculated, so a lower one may have been missed. Only the nearest neighbours are listed, so longer bonds may be left out.", "The remaining notes are on the crystal's structure and ground state.", "The gap in r²SCAN is typically 20 to 30% too narrow, by our tests."], "caution": "Some of these results are doubtful; see the notes after them.", "structure": {"cell": {"a": 10.409}, "sites": [["K", "4a", 0.375, 0.375, 0.375], ["K", "8c", 0.7506, 0.7506, 0.7506], ["P", "24e", 0.0334, 0.8221, 0.5516], ["N", "8c", 0.2037, 0.2037, 0.2037], ["N", "12d", 0.125, 0.1976, 0.4476], ["N", "24e", 0.0139, 0.3556, 0.2791]], "relaxed_in": "r²SCAN", "starting_structure": "a calculated one from the Materials Project"}, "values": {"host_band_gap_eV": 5.39, "stable_charges": [1], "further_charges_may_be_stable": true, "transition_levels": []}, "ground_state": {"method": "r²SCAN", "program": "our DFT code", "energy_above_hull_meV_per_atom": 0, "magnetic_order": "none"}, "notes_on_the_results": {"notes": ["VASP then ran HSE06 on three of the defect's structures and on the perfect cell, with the atoms held. Those are the states that were stable in r²SCAN or might become so, and the hybrid hasn't tested any other charge. The valence-band top is the perfect cell's highest level, moved by r²SCAN's step from its k-point to the true top, and the gap of 5.4 eV is HSE06's by our DFT code.", "The study in r²SCAN has these doubts. A charge more negative than 0 would be unusual for this defect, and isn't counted. Whether a charge more negative than +1 is stable isn't known, since that turns on an energy that this method can't give. The hybrid ran only on its structures, so a level beside a charge of −1 isn't settled here either.", "As the Fermi level rises through the gap, the defect's charge seems to go from +1 to −1. (+1/−1) isn't settled, and came out 3.64 eV above the valence-band top and 1.76 eV below the conduction-band bottom. It takes more than one electron at once (negative U), and there the charge 0 lies 0.84 eV higher.", "Counting from the valence-band top, the study from r²SCAN's energies, in the same gap, has (+1/−1) at 3.53 eV. Not all of that study's levels are settled.", "At a charge of +1, it has 2 N at 1.86 Å, and one K atom has moved 0.9 Å away from it. At a charge of −1, it has 5 N at 2.05 to 2.45 Å, and one P atom has moved 1.2 Å off its site.", "At a charge of −1 the defect has more electrons than its kind usually holds. The extra electrons may be trapped on the host's atoms beside it, and no run shows whether they would be lower if trapped far away.", "HSE06 often makes so wide a gap too narrow, by a few tenths of an eV or, in the widest, by over 2 eV, so levels may lie further from one edge or both than is given, and one just inside the true gap may be missed."], "on_the_method": {"known_error": "This sort of defect wasn't checked systematically, but donors' levels deeper than 0.1 eV were 0.3 eV from measured ones on average, and anion vacancies' 0.5 eV."}}, "run_times": {"this_property": ["Our DFT code, r²SCAN single point (80 atoms, 3×3×3 k-mesh): 14 s on 16 vCPUs (Intel Xeon).", "Our DFT code, HSE06 single point (80 atoms, 4 k-points): 1.7 min on 32 vCPUs (Intel Xeon).", "Our DFT code, r²SCAN single point with band energies (80 atoms, 3×3×3 k-mesh, bands at 4 k-points): 13 s on 16 vCPUs (AMD EPYC).", "Our DFT code, r²SCAN DFPT Γ-point phonons, permittivity and Born charges with their ground state (80 atoms, 3×3×3 k-mesh, further k-points of its own for the field's response): 4.7 min on 16 vCPUs (AMD EPYC).", "pydefect, finite-size charge corrections, 9 runs: 2 to 3 s each on 4 vCPUs, summing to 20 s.", "Its runs, timed or not, include those on the perfect crystal, and the semilocal search for the defect's structures."]}}